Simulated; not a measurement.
{"formula": "MoNiB2", "space_group": "P2_1/m", "property": "electric field gradients and quadrupole couplings", "method": {"name": "r²SCAN", "program": "our DFT code", "known_error": "In our tests on 74 crystals, 83 quadrupole couplings of various elements lay typically 10% from the measured ones, and within 25% four times in five, though small ones can be far off."}, "notes": ["The gradients are for atoms at rest. Vzz is the tensor's principal value of largest size. A coupling is the size of eQVzz/h, for the isotope's tabulated quadrupole moment Q (Stone, IAEA, INDC(NDS)-0833, 2021). A site's number counts its element's sites in the structure's order.", "The gradient at Ni is less sure than the known error says. In our repeats of gradients over 0.3 × 10²¹ V/m² that passed our other checks, our DFT code's and VASP's sizes differed by over a quarter at 17 of 48 sites of Ni and 12 of 44 of Ir, against 4% of all others."], "caution": "Some of these results are doubtful; see the notes after them.", "values": {"sites": {"Mo": {"Vzz_1e21_V_per_m2": 6.39, "asymmetry": 0.85, "isotope": "95Mo", "quadrupole_coupling_size_MHz": 3.4, "highest_NQR_line_MHz": 0.921}, "Ni": {"Vzz_1e21_V_per_m2": 1.23, "asymmetry": 0.73, "isotope": "61Ni", "quadrupole_coupling_size_MHz": 4.8, "highest_NQR_line_MHz": 2.6}, "B1": {"Vzz_1e21_V_per_m2": 0.62, "asymmetry": 0.57, "Vzz_axis": "along a", "isotope": "11B", "quadrupole_coupling_size_MHz": 0.609, "highest_NQR_line_MHz": 0.32}, "B2": {"Vzz_1e21_V_per_m2": 0.23, "asymmetry": 0.96, "Vzz_axis": "at 86° to its shortest bond (to B)", "isotope": "11B", "quadrupole_coupling_size_MHz": 0.221, "highest_NQR_line_MHz": 0.126}}}, "structure": {"cell": {"a": 3.688, "b": 3.034, "c": 6.608, "beta": 97.06}, "sites": [["Mo", "2e", 0.0402, 0.25, 0.1819], ["Ni", "2e", 0.4145, 0.25, 0.6354], ["B", "2e", 0.4889, 0.25, 0.9365], ["B", "2e", 0.8894, 0.25, 0.5264]], "relaxed_in": "r²SCAN", "starting_structure": "a calculated one from the Alexandria database"}, "ground_state": {"method": "r²SCAN", "program": "our DFT code", "energy_above_hull_meV_per_atom": 52, "magnetic_order": "none"}, "notes_on_the_results": {"notes": ["By Löwdin's projections, B1's p orbital along the axis of Vzz holds 0.88 electrons, and the two across it 0.90 each on average; B2's p orbital along the axis of Vzz holds 0.94 electrons, and the two across it 0.92 each on average. These counts move charge from anions to cations, so they compare only between sites with like neighbours, and to about 0.03 electron. In our tests an imbalance of under 0.2 electron followed the gradient poorly.", "At Mo and Ni, a coarser mesh of k-points may change the gradient by up to a quarter, or by 0.04 × 10²¹ V/m² where it is small.", "Where the asymmetry is near 1, Vzz's sign and axis say little.", "The remaining notes are on the crystal's structure and ground state.", "Another structure of this formula, one from Alexandria in space group Pnma, lies 31 meV per atom below the crystal."]}, "run_times": {"this_property": ["Our DFT code, r²SCAN single point with electric field gradients, 2 runs (8 atoms): 25 s (2,548 k-points) and 50 s (5,400 k-points) on 16 vCPUs (Intel Xeon).", "Our DFT code, r²SCAN single point (8 atoms, 1,188 k-points): 12 s on 16 vCPUs (Intel Xeon).", "Together these used 23 vCPU-minutes."]}}